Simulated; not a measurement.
{"formula": "NiSn2F6", "space_group": "C2/c", "property": "phonon spectrum", "method": {"name": "harmonic phonons by finite displacements in r²SCAN+U", "program": "Our DFT code for the forces and phonopy 4.13 for the interpolation, with our own scripts for the force constants and sums", "known_error": "In our tests of r²SCAN, 11 of 136 crystals with a measured structure had an imaginary mode, and in 7 crystals whose lowest mode was at 20i to 73i cm⁻¹, VASP's lay within 9 cm⁻¹ of it."}, "notes": ["The force constants are from frozen waves at 6 distinct wavevectors, on a superlattice that is at least 10 Å across.", "The LO–TO splitting is from Born charges and ε∞ found by perturbation theory in our DFT code with PBEsol+U, on the crystal as relaxed in PBEsol+U, with a U of 6.2 eV on Ni, so the longitudinal modes and the highest frequency are less sure than the rest.", "The optical frequencies at Γ are without the shift of the longitudinal modes.", "The zone's boundary is listed only where a wave doubles the cell.", "The dispersion's lines are in the reciprocal axes of the conventional cell, and run from Γ up to the wave that doubles the primitive cell. A point with * is interpolated, which is least sure for the lowest branches, and can make a real mode imaginary. At ζ = 0 the longitudinal modes have their shift for that direction.", "A negative frequency is an imaginary one.", "Wavevectors q are in the reciprocal axes of the conventional cell. After ≡ comes the shortest equivalent one.", "The values leave out spin–orbit coupling.", "The remaining notes are on the crystal's structure and ground state.", "In our tests on five chlorides and bromides, the gap in r²SCAN with a U was up to 1.5 eV too narrow. We have tested no fluoride, whose gap may be several eV too narrow.", "r²SCAN+U can choose the wrong magnetic order, or give one to a crystal that really has none."], "caution": "Some of these results are doubtful; see the notes after them.", "structure": {"cell": {"a": 9.562, "b": 11.498, "c": 5.409, "beta": 105.03}, "sites": [["Ni", "4e", 0, 0.0676, 0.25], ["Sn", "8f", 0.157, 0.3727, 0.1206], ["F", "8f", 0.0957, 0.389, 0.4669], ["F", "8f", 0.118, 0.0561, 0.6174], ["F", "8f", 0.1282, 0.1933, 0.175]], "relaxed_in": "r²SCAN+U (U = 2.4 eV on Ni)", "starting_structure": "a calculated one from the Alexandria database"}, "values": {"has_imaginary_modes": true, "most_imaginary_frequency_cm-1": -48, "most_imaginary_at": "q = (1, 0, 0) ≡ (0, 1, 0)", "highest_frequency_cm-1": 518, "optical_frequencies_at_gamma_cm-1": [47, 53, 54, 66, 70, 79, 79, 91, 93, 94, 94, 107, 114, 123, 124, 130, 140, 144, 151, 152, 166, 172, 179, 180, 186, 199, 223, 228, 231, 236, 240, 249, 252, 260, 272, 294, 295, 304, 313, 334, 341, 348, 350, 354, 361, 377, 378, 427, 437, 455, 482], "highest_longitudinal_frequency_at_gamma_cm-1": 513, "frequencies_at_zone_boundary_cm-1": {"q = (1, 0, 0) ≡ (0, 1, 0)": [-48, -11, 15, 40, 50, 57, 70, 79, 79, 81, 91, 93, 96, 106, 115, 122, 123, 127, 130, 144, 152, 153, 157, 168, 179, 190, 196, 197, 215, 216, 220, 222, 232, 233, 237, 247, 266, 270, 297, 300, 313, 319, 329, 337, 347, 353, 366, 370, 372, 402, 428, 441, 462, 518], "q = (1/2, 1/2, 1/2)": [-21, 23, 41, 50, 55, 56, 68, 74, 82, 85, 85, 95, 103, 108, 110, 116, 127, 129, 137, 144, 151, 152, 157, 158, 172, 175, 184, 193, 195, 216, 216, 224, 233, 234, 253, 259, 267, 274, 294, 295, 307, 308, 341, 346, 358, 364, 372, 374, 377, 402, 444, 449, 480, 481], "q = (1/2, 1/2, 0)": [21, 36, 37, 50, 54, 60, 60, 69, 69, 70, 75, 97, 98, 107, 108, 113, 116, 132, 140, 145, 154, 155, 161, 166, 173, 179, 184, 199, 218, 221, 222, 228, 239, 242, 251, 253, 262, 276, 292, 293, 301, 319, 335, 343, 352, 355, 355, 368, 390, 406, 422, 434, 484, 496], "q = (0, 0, 1/2)": [33, 33, 42, 42, 61, 61, 69, 69, 74, 74, 78, 78, 105, 105, 121, 121, 131, 131, 134, 134, 153, 153, 163, 163, 166, 166, 182, 182, 203, 203, 221, 221, 244, 244, 252, 252, 271, 271, 299, 299, 300, 300, 342, 342, 365, 365, 372, 372, 401, 401, 450, 450, 468, 468], "q = (1, 0, 1/2)": [50, 50, 56, 56, 59, 59, 66, 66, 73, 73, 91, 91, 94, 94, 110, 110, 125, 125, 137, 137, 153, 153, 171, 171, 180, 180, 197, 197, 199, 199, 215, 215, 243, 243, 249, 249, 268, 268, 296, 296, 298, 298, 357, 357, 359, 359, 371, 371, 382, 382, 446, 446, 485, 485]}, "dispersion_cm-1": {"(ζ, 0, 0)": {"ζ = 0": [0, 0, 0, 47, 53, 57, 66, 70, 79, 79, 91, 93, 94, 95, 107, 116, 123, 130, 140, 143, 151, 152, 161, 171, 172, 179, 180, 186, 223, 228, 229, 236, 240, 249, 253, 260, 265, 272, 294, 295, 304, 327, 341, 341, 348, 350, 361, 377, 378, 418, 427, 449, 455, 482], "ζ = 1/2*": [-20, 9, 41, 46, 53, 61, 67, 68, 73, 80, 85, 86, 105, 110, 112, 119, 122, 131, 132, 138, 148, 155, 158, 163, 174, 182, 184, 198, 221, 222, 228, 230, 240, 243, 244, 253, 262, 275, 291, 292, 295, 323, 337, 345, 351, 355, 362, 367, 391, 411, 423, 441, 457, 503], "ζ = 1": [-48, -11, 15, 40, 50, 57, 70, 79, 79, 81, 91, 93, 96, 106, 115, 122, 123, 127, 130, 144, 152, 153, 157, 168, 179, 190, 196, 197, 215, 216, 220, 222, 232, 233, 237, 247, 266, 270, 297, 300, 313, 319, 329, 337, 347, 353, 366, 370, 372, 402, 428, 441, 462, 518]}, "(0, ζ, 0)": {"ζ = 0": [0, 0, 0, 47, 53, 54, 66, 70, 79, 79, 91, 94, 95, 98, 107, 114, 123, 124, 130, 140, 144, 151, 152, 166, 172, 180, 186, 199, 211, 225, 228, 231, 240, 240, 249, 253, 267, 272, 294, 295, 313, 314, 334, 341, 350, 354, 359, 361, 378, 395, 427, 437, 482, 513], "ζ = 1/2*": [-25, -21, 44, 47, 52, 54, 56, 72, 72, 82, 83, 92, 94, 96, 109, 112, 119, 131, 131, 140, 150, 159, 162, 171, 181, 182, 190, 194, 206, 219, 224, 226, 232, 243, 244, 247, 267, 271, 296, 296, 316, 319, 331, 337, 348, 354, 362, 368, 373, 398, 427, 438, 473, 516], "ζ = 1": [-48, -11, 15, 40, 50, 57, 70, 79, 79, 81, 91, 93, 96, 106, 115, 122, 123, 127, 130, 144, 152, 153, 157, 168, 179, 190, 196, 197, 215, 216, 220, 222, 232, 233, 237, 247, 266, 270, 297, 300, 313, 319, 329, 337, 347, 353, 366, 370, 372, 402, 428, 441, 462, 518]}, "(0, 0, ζ)": {"ζ = 0": [0, 0, 0, 47, 53, 56, 66, 70, 79, 79, 93, 94, 95, 99, 107, 114, 123, 127, 130, 140, 144, 151, 152, 166, 172, 179, 180, 186, 204, 223, 228, 236, 238, 240, 249, 253, 260, 272, 294, 295, 304, 324, 334, 341, 348, 350, 361, 377, 378, 400, 427, 455, 478, 482], "ζ = 1/6*": [-7, -5, 29, 49, 52, 57, 63, 70, 76, 77, 88, 91, 99, 101, 109, 115, 128, 132, 134, 138, 142, 149, 153, 170, 171, 176, 179, 182, 203, 223, 227, 230, 234, 244, 253, 256, 257, 273, 294, 295, 303, 319, 339, 341, 353, 354, 360, 378, 381, 401, 430, 456, 475, 480], "ζ = 1/4*": [8, 9, 40, 50, 51, 60, 64, 70, 73, 75, 84, 87, 102, 102, 112, 118, 129, 132, 137, 138, 144, 150, 153, 168, 171, 172, 177, 186, 204, 217, 219, 232, 235, 246, 250, 257, 261, 272, 295, 295, 302, 314, 341, 342, 357, 357, 361, 379, 386, 402, 433, 458, 471, 478], "ζ = 1/2": [33, 33, 42, 42, 61, 61, 69, 69, 74, 74, 78, 78, 105, 105, 121, 121, 131, 131, 134, 134, 153, 153, 163, 163, 166, 166, 182, 182, 203, 203, 221, 221, 244, 244, 252, 252, 271, 271, 299, 299, 300, 300, 342, 342, 365, 365, 372, 372, 401, 401, 450, 450, 468, 468]}}, "density_of_states": {"bin_width_cm-1": 40, "percent_of_modes": [4, 13, 12, 12, 10, 10, 9, 7, 7, 7, 3, 4, 2], "percent_imaginary": 0.9}, "mean_frequency_cm-1": null, "zero_point_energy_meV_per_atom": null, "vibrational_entropy_J_per_K_mol_atoms": null, "isochoric_heat_capacity_J_per_K_mol_atoms": null}, "ground_state": {"method": "r²SCAN+U", "program": "our DFT code", "energy_above_hull_meV_per_atom": 81, "magnetic_order": "antiferromagnetic"}, "notes_on_the_results": {"notes": ["There are imaginary modes at 2 of the 6 wavevectors that were calculated. The lowest calculated mode is 48i cm⁻¹ at the zone-boundary point q = (1, 0, 0) ≡ (0, 1, 0). It has 70% of its kinetic energy on F, 18% on Ni and 12% on Sn. F moves furthest. So the crystal would distort at 0 K, unless zero-point motion prevents it. Heat can make such a structure stable, which harmonic phonons can't show.", "The sums over the modes don't count as values, since they need every mode to be real. With every imaginary mode, which is 0.9% of all, taken as a real one of the same size, the sums over the zone give a mean frequency of 211 cm⁻¹, a zero-point energy of 39.2 meV per atom, and at 298 K an entropy of 31.8 and a heat capacity of 22.4 J/(K·mol of atoms). The lowest gap in the spectrum runs from 276 to 291 cm⁻¹.", "The forces are those of its calculated antiferromagnetic order at 0 K."]}, "run_times": {"this_property": ["Our DFT code, r²SCAN+U single point (18 atoms, 40 k-points, spin-polarised): 53 s on 4 vCPUs (AMD EPYC).", "Our DFT code, r²SCAN+U single point, 124 runs (spin-polarised): from 9 s (18 atoms, 40 k-points) to 50 s (36 atoms, 20 k-points) on 16 vCPUs (AMD EPYC), summing to 67 min.", "Our DFT code, PBEsol+U single point (18 atoms, 36 k-points, spin-polarised): 30 s on 4 vCPUs (AMD EPYC).", "Our DFT code, PBEsol+U relaxation, 3 runs (18 atoms, spin-polarised): from 16 s (36 k-points, 4 steps) to 30 s (144 k-points, 2 steps) on 16 vCPUs (AMD EPYC), summing to 65 s.", "Our DFT code, PBEsol+U single point with band energies, 3 runs (18 atoms, 144 k-points, spin-polarised): from 24 s (bands at 36 k-points) to 38 s (bands at 92 k-points) on 16 vCPUs (AMD EPYC), summing to 88 s.", "Our DFT code, PBEsol+U DFPT permittivity and Born charges with their ground state (18 atoms, 36 k-points, further k-points of its own for the field's response, spin-polarised): 45 s on 16 vCPUs (AMD EPYC).", "phonopy, phonon spectrum and thermal properties from given force constants (18 atoms): 6 s on 4 vCPUs (AMD EPYC).", "phonopy, phonon density of states from given force constants (18 atoms): 3 s on 4 vCPUs (AMD EPYC).", "phonopy, phonon dispersion from given force constants (18 atoms): 2 s on 4 vCPUs (AMD EPYC).", "Together these used 19 vCPU-hours."]}}